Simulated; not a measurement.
{"formula": "Sr2CaSnN", "space_group": "P4/mmm", "property": "optical response and colour of a metal", "method": {"name": "r²SCAN+rVV10", "program": "dft", "known_error": "In our tests on 21 metals, its reflectance near 633 nm missed the measured one by 4 percentage points in the median, but by 19 to 28 in copper, TiN and AuAl₂, and in an earlier test by 38 in VN."}, "notes": ["The spectrum is that of independent particles, without local fields or spin–orbit coupling. The free electrons' damping isn't calculated, but taken as 0.1 eV. The transitions between bands are smeared by 0.1 eV, and their lifetimes, which would smooth peaks and dips, are left out.", "A reflectance is a flat surface's at normal incidence, and the colour is that of its mirror reflection in daylight. They and ε are means over polarisations. The film is free-standing and has that mean ε, and the sunlight is AM1.5G. The sphere is far smaller than the wavelength, and a value for a range is a mean over photon energy. The dip is the lowest clear local minimum from 390 to 750 nm, and its place is only rough.", "The lowest plasmon is taken as the first energy at which ε₁ rises through zero with an ε₂ under 2, or under 5 if that zero is sharp. The strongest peak of energy loss can lie far higher."], "values": {"unscreened_plasma_energy_of_free_electrons_eV": 2.71, "least_unscreened_plasma_energy_over_polarisations_eV": 2.16, "polarisation_of_plasmon_and_onset": "along c", "lowest_plasmon_eV": 2.09, "interband_onset_eV": null, "width_of_clear_window_above_plasmon_eV": 0.0, "reflectance_percent": {"450 nm": 27, "550 nm": 20, "633 nm": 28, "650 nm": 28}, "permittivity_at_633_nm": {"ε1": 5.0, "ε2": 1.9}, "dip_in_reflectance": {"wavelength_nm": 560, "reflectance_percent": 20}, "interband_ε2": {"0.5 eV": 16, "0.75 eV": 16, "1 eV": 9.5, "1.25 eV": 3.6, "1.5 eV": 2.0, "2 eV": 1.9, "3 eV": 7.1, "5 eV": 3.9}, "colour_CIELAB": {"L*": 54, "a*": 9, "b*": -7, "C*": 12}, "sunlight_absorbed_by_an_opaque_piece_percent": 65, "daylight_through_a_10_nm_film_percent": 69, "width_of_hyperbolic_range_eV": 0.0, "absorption_of_a_small_sphere_in_water_um2_per_um3": {"400 to 700 nm": 9.9, "700 to 1350 nm": 15}, "mean_interband_ε2_from_800_to_2500_nm": 9.6}, "structure": {"cell": {"a": 5.26, "c": 4.806}, "sites": [["Sr", "2e", 0, 0.5, 0.5], ["Ca", "1a", 0, 0, 0], ["Sn", "1c", 0.5, 0.5, 0], ["N", "1b", 0, 0, 0.5]], "relaxed_in": "r²SCAN+rVV10", "starting_structure": "a calculated one from the Alexandria database"}, "ground_state": {"method": "r²SCAN+rVV10", "program": "dft", "energy_above_hull_meV_per_atom": 28, "magnetic_order": "none"}, "notes_on_the_results": {"notes": ["The free electrons' plasma energy is 2.71 eV (2.2 across c and 3.6 along c). The plasmon is given for light polarised along c, where the crystal conducts best. With the transitions between bands, the lowest plasmon lies at 2.09 eV, where that polarisation's ε₁ rises through zero and ε₂, with the free electrons' part, is 1.5. By axis, the lowest plasmons are: 1.35 eV (a zero at 0.43 eV is too damped) across c and 2.09 eV along c.", "Up to 8 eV, the mean ε₂ of the transitions between bands has local peaks of 18 at 0.6 eV, 11 at 3.4 eV and 11 at 4.1 eV. For light polarised along c, the ε₂ of the transitions between bands is already over 1 at 0.3 eV, the lowest energy that is looked at, so no onset is given. But it falls under 1 higher up. Counting only energies below 5 eV, it stays there longest from 2.18 eV, and that stretch ends at 2.54 eV. It is over 1 at the plasmon, so no clear window, in which it would stay under 1, opens there.", "At 633 nm, by axis, ε is 8.0 + 1.8i across c and −1.2 + 2.3i along c. Depending on the polarisation, it reflects 24% across c and 36% along c, a contrast of 13 points by the unrounded values.", "Between 0.5 and 5 eV, a small sphere of it in water absorbs with its most prominent peak at 1.24 eV, where its cross-section for each volume is 28 μm² per μm³ and ε is −1.8 + 3.3i for the polarisation that absorbs most. By 5 eV that cross-section has risen further, to 120. The sphere's plasmon needs ε₁ near −3.5 and a small ε₂.", "From 5.17 eV to 6.45 eV, ε₁ is negative for one polarisation and positive for another, and that is the widest of several such stretches. But to count as hyperbolic it has to be larger in size than ε₂ in both, and no such range is 0.05 eV wide. Within that stretch it comes nearest at 6.18 eV, where ε is −0.89 + 2.6i across c and 1.4 + 4.0i along c."]}, "run_times": {"this_property": ["r²SCAN+rVV10 single point with independent-particle optics (5 atoms, 432 k-points, 78 bands, k·p interpolation between the k-points): 39 s on 4 vCPUs (AMD EPYC)."]}}